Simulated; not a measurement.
{"formula": "SnGe2Se3", "space_group": "P2_1/m", "property": "Bader charges", "method": {"name": "r²SCAN+rVV10, with Bader's analysis of the density", "program": "our DFT code", "known_error": "In our tests on over 100 crystals, our DFT code's and VASP's mean charges of an element differed by 0.01 e in the median, and by about 0.3 e at most, in perchlorates, where our DFT code's match a calculation with all the electrons."}, "notes": ["Sites are numbered by element in the order of the structure's list, and are given only where an element's atoms differ by 0.05 e or more.", "A Bader charge is not an oxidation state: in a salt it's usually smaller, and in an alloy it also counts how the atoms share the space.", "Our own script averages the atoms' charges, and gives any maximum of the density on a bond between two like atoms of a non-metal or metalloid to those atoms.", "The values leave out spin–orbit coupling."], "caution": "The crystal's structure or ground state is in some doubt; see the notes after the results.", "values": {"mean_charges_e": {"Sn": 0.9, "Ge": 0.68, "Se": -0.76}, "charges_of_unlike_sites_e": {"Se1": -0.77, "Se2": -0.72, "Se3": -0.78}, "mean_basin_volumes_Å3": {"Sn": 23.4, "Ge": 19.7, "Se": 28.0}}, "structure": {"cell": {"a": 5.994, "b": 3.923, "c": 12.613, "beta": 81.78}, "sites": [["Sn", "2e", 0.0929, 0.25, 0.2585], ["Ge", "2e", 0.3339, 0.25, 0.9156], ["Ge", "2e", 0.3001, 0.25, 0.5908], ["Se", "2e", 0.5659, 0.25, 0.2195], ["Se", "2e", 0.7288, 0.25, 0.5422], ["Se", "2e", 0.9146, 0.25, 0.8932]], "relaxed_in": "r²SCAN+rVV10", "starting_structure": "a calculated one from the Alexandria database"}, "ground_state": {"method": "r²SCAN+rVV10", "program": "our DFT code", "energy_above_hull_meV_per_atom": 42, "magnetic_order": "none"}, "notes_on_the_results": {"notes": ["The remaining notes are on the crystal's structure and ground state.", "The crystal's relaxation moved far from the starting structure.", "At its size, the gap in r²SCAN+rVV10 is typically 20 to 40% too narrow, by our tests, and can be under half the real one."]}, "run_times": {"this_property": ["Our DFT code, r²SCAN+rVV10 single point with Bader charges (12 atoms, 140 k-points): 9 s on 16 vCPUs (AMD EPYC)."]}}